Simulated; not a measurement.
{"formula": "Fe(CO3)(O2)", "space_group": "P1", "property": "magnetic ground state among collinear orders", "method": {"name": "r²SCAN+U+rVV10 (U = 2.5 eV on Fe)", "program": "dft", "known_error": "On oxides and halides with a U in our tests, it told rightly whether a magnet has a net moment or is an antiferromagnet in 158 of 184, missed measured ordered moments by 0.3 μB on average, and gave an order to 10 of 11 that really have none. Its competing phases and elements may have used one too. Put on one zero, their energies agreed within 0.13 meV per atom in nine of ten, but about one magnetic run in fifty ended in another state."}, "notes": ["The moments are spins alone, and a site's is that within a sphere whose radius is about 0.4 of its atom's shortest bond.", "A label such as O1 counts that element's sites, in the structure's order.", "In our tests on oxides, the gap in r²SCAN with a U missed measured ones by 0.5 eV on average, and was about as often too wide as too narrow."], "caution": "Some of these results are doubtful; see the notes after them.", "values": {"magnetic_order": "antiferromagnetic", "kind_of_order_is_decided_in_this_method": true, "net_moment_μB_per_formula_unit": 0.0, "site_moments_μB": {"Fe": [3.87, -3.87], "O1": [0.26, -0.26], "O2": [0.05, -0.05], "O4": [0.05, -0.05], "O5": [0.42, -0.42]}, "list_of_orders": [{"order": "the ground state's order (spins opposed in all of the Fe–Fe pairs at 3.80 Å, none at 4.43 Å and all at 4.61 Å)", "energy_meV_per_magnetic_atom": -106}, {"order": "spins opposed in all of the Fe–Fe pairs at 3.80 Å, half at 4.43 Å and all at 4.61 Å", "energy_meV_per_magnetic_atom": -103}, {"order": "spins opposed in all of the Fe–Fe pairs at 3.80 Å, all at 4.43 Å and all at 4.61 Å", "energy_meV_per_magnetic_atom": -100}, {"order": "spins opposed in half of the Fe–Fe pairs at 3.80 Å, none at 4.43 Å and all at 4.61 Å", "energy_meV_per_magnetic_atom": -94}, {"order": "parallel spins", "energy_meV_per_magnetic_atom": 0}]}, "structure": {"cell": {"a": 3.808, "b": 4.425, "c": 4.564, "alpha": 82.5, "beta": 78.27, "gamma": 88.47}, "sites": [["Fe", "1a", 0, 0, 0], ["C", "1a", 0.4916, 0.4894, 0.0027], ["O", "1a", 0.0568, -0.0061, 0.5478], ["O", "1a", 0.2974, 0.3828, 0.8462], ["O", "1a", 0.4948, 0.7866, 1.0041], ["O", "1a", 0.681, 0.3273, 0.1605], ["O", "1a", 0.8998, 0.7897, 0.4408]], "relaxed_in": "r²SCAN+U+rVV10 (U = 2.5 eV on Fe)", "starting_structure": "a calculated one from the Alexandria database"}, "ground_state": {"method": "r²SCAN+U+rVV10", "program": "dft", "energy_above_hull_meV_per_atom": 165}, "notes_on_the_results": {"notes": ["By their coarse meshes of k-points, the list's energies can be several meV off.", "The crystal's relaxation moved far from the starting structure.", "The crystal's strongest bonds, judged by their lengths, formed layers before its relaxation, and now form a three-dimensional network.", "Spins are opposed in all of the Fe–Fe pairs at 3.81 Å and in none at 4.42 Å. The spins form alternating (101) layers, 3.2 Å apart. The pairs that O bridges at over 140° are Fe–O–Fe at 4.56 Å (169°), all opposed.", "This is the lowest state found from 17 collinear starts. The list's distances and energies, per Fe, are from rougher runs with fewer k-points, on the structure relaxed from parallel spins. With the two compared states relaxed and with the full k-points, this state lies 118 meV per Fe below parallel spins. The list leaves out further states, from −93 up."]}}